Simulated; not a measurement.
{"material": "amorphous Si₀.₈Zr₀.₂O₁.₄₅N₀.₃₆ on GaN", "family": "amorphous insulators on GaN and silicon carbide", "design": {"channel": "GaN", "host": "Si", "guest": "Zr", "share": 0.2, "nitrogen": 0.2}, "what": "one cell of amorphous Si₀.₈Zr₀.₂O₁.₄₅N₀.₃₆", "formula": "Zr8N14O59Si32", "method": "Quenched from the melt with the learned potential PET-MAD, which also gave the vibrations, and relaxed with its cell in r²SCAN (our DFT code). The gap with vibrations is from one snapshot, so its difference from the gap at rest is noisy. A gap is at Γ. It passes over one filled level for every 20 anions, and up to as many empty ones that are spread over fewer than ten atoms. The optical permittivity is from r²SCAN in VASP.", "check_against_measurements": {"summary": "Barriers for holes were compared with 18 photoemission values from three groups, mostly of simple oxides on GaN. A change of insulator within one group's values was 0.63 eV off, against 1.03 eV for predicting no change, but among the metal oxides alone it was hardly better than predicting no change. Barriers for electrons failed the same check (1.6 eV off, no better than no change), and oxynitrides, the interface's own dipole and the other properties are unchecked.", "properties": {"barrier for holes": {"bar": "missed, with an error in a change of 0.63 eV, where 0.5 was allowed and predicting no change gives 1.03", "least_change_taken_as_resolved": "0.65 eV"}}, "failed": {"barrier for electrons": "an error in a change of 1.63 eV, against a bar of 0.50 and 1.60 for predicting no change"}}, "known_limit": "Against 12 measured cases on GaN and SiC, ten of this method's conduction edges were within about 0.8 eV, as often high as low. MgO's was about 3 eV too low, and that of an oxide of Al and Ti 1.5 eV too high. So a change in the barrier for electrons between insulators was no better than predicting none.", "caveats": ["By our own rule, a cell is partly crystallised if its cations' strongest Bragg peak is over half a perfect crystal's. Glassy ones have 0.15 to 0.4 of it, and some lie between.", "The hybrid's gaps of these glasses can miss those of real films by about 2 eV either way. Silica's is 9.9 eV against a measured 8.9 (Afanas'ev and Stesmans, 2000), and MgO's barriers on GaN are 2.3 eV for holes and 0.1 for electrons, against a measured 1.2 and 2.8 (Supardan and colleagues, 2019)."], "quench_ps": 13.8, "partly_crystallised": false, "density_g_cm3": 3.025, "optical_permittivity_zz": 2.969, "gap_ev": {"r2scan": 4.48, "hse06": 5.479, "dielectric_dependent_pbe0": 7.031, "dielectric_dependent_pbe0_with_vibrations": 6.632}, "cations": {"Si": {"anions_around": 4.0, "median_bond_angstrom": 1.647}, "Zr": {"anions_around": 5.5, "median_bond_angstrom": 2.092}}, "largest_force_left_ev_angstrom": 0.036, "structure_from_learned_potential": {"lattice_angstrom": [[11.544, 0.0, 0.0], [0.0, 11.544, 0.0], [0.0, 0.0, 11.544]], "sites_fractional": [["O", 0.8794, 0.4885, 0.4601], ["Si", 0.4043, 0.9918, 0.4837], ["Si", 0.7863, 0.3867, 0.1219], ["O", 0.678, 0.3983, 0.4048], ["O", 0.2936, 0.664, 0.9265], ["O", 0.2135, 0.2552, 0.5157], ["Zr", 0.5138, 0.0859, 0.7371], ["Zr", 0.1631, 0.8657, 0.6233], ["O", 0.3005, 0.4618, 0.0526], ["Si", 0.5358, 0.8109, 0.8227], ["O", 0.1925, 0.4936, 0.532], ["O", 0.6176, 0.4496, 0.7194], ["Zr", 0.1164, 0.1279, 0.8876], ["Si", 0.8383, 0.4057, 0.9273], ["Si", 0.8851, 0.6157, 0.5191], ["O", 0.7333, 0.3403, 0.8626], ["N", 0.935, 0.4475, 0.826], ["N", 0.794, 0.1561, 0.4371], ["O", 0.6282, 0.0823, 0.978], ["O", 0.4823, 0.5295, 0.9079], ["O", 0.7758, 0.6265, 0.6062], ["O", 0.3543, 0.3278, 0.7465], ["Zr", 0.3793, 0.6151, 0.2828], ["N", 0.1553, 0.8871, 0.8254], ["O", 0.7657, 0.8408, 0.666], ["N", 0.4258, 0.1018, 0.5848], ["N", 0.4642, 0.7625, 0.3067], ["O", 0.4022, 0.816, 0.7652], ["Si", 0.3195, 0.2439, 0.8512], ["Si", 0.8791, 0.9176, 0.6902], ["O", 0.3459, 0.8857, 0.5594], ["O", 0.5039, 0.7979, 0.9576], ["O", 0.5858, 0.9359, 0.7789], ["Zr", 0.3109, 0.8376, 0.925], ["Si", 0.6948, 0.3283, 0.728], ["O", 0.0948, 0.4953, 0.9815], ["O", 0.4162, 0.6417, 0.1097], ["Si", 0.0933, 0.5056, 0.6287], ["Si", 0.5897, 0.2302, 0.1933], ["O", 0.8078, 0.9558, 0.0829], ["Si", 0.1761, 0.3918, 0.0347], ["Si", 0.4862, 0.0989, 0.0005], ["Zr", 0.3642, 0.2735, 0.5827], ["O", 0.4818, 0.4801, 0.3016], ["O", 0.9191, 0.907, 0.8297], ["O", 0.1243, 0.1323, 0.3535], ["O", 0.9993, 0.219, 0.8034], ["Si", 0.7914, 0.4626, 0.3561], ["O", 0.7449, 0.5827, 0.3026], ["O", 0.0091, 0.8564, 0.0309], ["Si", 0.1225, 0.9315, 0.1082], ["Si", 0.572, 0.8206, 0.3953], ["N", 0.8017, 0.506, 0.0302], ["N", 0.6849, 0.8137, 0.3034], ["O", 0.1068, 0.0532, 0.0429], ["Si", 0.9489, 0.3295, 0.7291], ["Si", 0.2362, 0.6128, 0.4743], ["O", 0.9354, 0.1813, 0.2334], ["Si", 0.9943, 0.3134, 0.2418], ["Si", 0.5405, 0.3829, 0.3807], ["N", 0.8616, 0.7242, 0.1712], ["Si", 0.8592, 0.166, 0.5656], ["O", 0.0405, 0.3773, 0.6351], ["O", 0.1388, 0.5377, 0.7572], ["O", 0.8499, 0.049, 0.6497], ["O", 0.0154, 0.6865, 0.8722], ["O", 0.3771, 0.6139, 0.4711], ["O", 0.1316, 0.9435, 0.4771], ["N", 0.7054, 0.133, 0.2013], ["O", 0.5281, 0.953, 0.4307], ["O", 0.8799, 0.7162, 0.4198], ["Si", 0.7781, 0.6451, 0.066], ["Si", 0.046, 0.5475, 0.8618], ["N", 0.8631, 0.3909, 0.2467], ["O", 0.576, 0.9505, 0.1347], ["O", 1.0, 0.1776, 0.5439], ["O", 0.0955, 0.3441, 0.1451], ["O", 0.5308, 0.2579, 0.3155], ["Si", 0.8133, 0.1546, 0.3005], ["O", 0.4202, 0.5658, 0.6919], ["Si", 0.1758, 0.0041, 0.3606], ["Si", 0.6863, 0.0263, 0.0984], ["O", 0.9922, 0.8593, 0.6323], ["Si", 0.7925, 0.718, 0.3046], ["N", 0.2123, 0.2765, 0.9468], ["Si", 0.3741, 0.5715, 0.993], ["O", 0.2133, 0.7086, 0.5774], ["O", 0.4729, 0.3699, 0.5011], ["N", 0.8233, 0.2887, 0.6569], ["O", 0.2079, 0.6278, 0.3399], ["Si", 0.0937, 0.2273, 0.452], ["O", 0.8634, 0.3076, 0.0304], ["O", 0.6455, 0.6537, 0.1001], ["Si", 0.8691, 0.8306, 0.0697], ["O", 0.4504, 0.1913, 0.8907], ["O", 0.2293, 0.8518, 0.0765], ["O", 0.4836, 0.1789, 0.1157], ["N", 0.5848, 0.7538, 0.53], ["Zr", 0.5469, 0.7813, 0.1474], ["O", 0.1181, 0.9393, 0.2471], ["N", 0.5978, 0.6914, 0.7546], ["Si", 0.6858, 0.7302, 0.6346], ["O", 0.0482, 0.3328, 0.3702], ["O", 0.0034, 0.608, 0.593], ["Si", 0.03, 0.8281, 0.8745], ["O", 0.6104, 0.2181, 0.7062], ["O", 0.6518, 0.3477, 0.1407], ["O", 0.8093, 0.7487, 0.9693], ["Zr", 0.4266, 0.7172, 0.6079], ["O", 0.3952, 0.999, 0.969], ["O", 0.3162, 0.017, 0.3739], ["Si", 0.531, 0.5489, 0.7741], ["O", 0.2604, 0.1266, 0.7916]]}, "structure_after_r2scan": {"lattice_angstrom": [[11.591, 0.094, -0.074], [0.094, 11.292, -0.092], [-0.074, -0.092, 11.615]], "sites_fractional": [["O", 0.8798, 0.4805, 0.4587], ["Si", 0.404, 0.9948, 0.4842], ["Si", 0.7811, 0.3802, 0.1203], ["O", 0.6688, 0.4156, 0.4085], ["O", 0.2957, 0.6623, 0.9244], ["O", 0.2084, 0.252, 0.5161], ["Zr", 0.5111, 0.091, 0.7304], ["Zr", 0.1655, 0.8738, 0.6261], ["O", 0.3027, 0.4589, 0.0521], ["Si", 0.5348, 0.8137, 0.8252], ["O", 0.2002, 0.4901, 0.5401], ["O", 0.616, 0.449, 0.7175], ["Zr", 0.1166, 0.1124, 0.8843], ["Si", 0.8439, 0.4024, 0.9307], ["Si", 0.8858, 0.6101, 0.5207], ["O", 0.737, 0.3451, 0.8611], ["N", 0.9399, 0.4436, 0.8309], ["N", 0.7964, 0.1699, 0.427], ["O", 0.6233, 0.0805, 0.9793], ["O", 0.4843, 0.5265, 0.9091], ["O", 0.7779, 0.6207, 0.6076], ["O", 0.3513, 0.3261, 0.7468], ["Zr", 0.3681, 0.6233, 0.2811], ["N", 0.1517, 0.899, 0.8329], ["O", 0.7674, 0.8382, 0.6699], ["N", 0.4231, 0.1126, 0.5794], ["N", 0.4616, 0.7657, 0.309], ["O", 0.4001, 0.8183, 0.7686], ["Si", 0.3143, 0.2401, 0.848], ["Si", 0.8781, 0.9204, 0.6885], ["O", 0.348, 0.8904, 0.5637], ["O", 0.5055, 0.8003, 0.9589], ["O", 0.5825, 0.9388, 0.7791], ["Zr", 0.3124, 0.8392, 0.9288], ["Si", 0.6991, 0.329, 0.7272], ["O", 0.0982, 0.5004, 0.9848], ["O", 0.4157, 0.644, 0.1102], ["Si", 0.0972, 0.5018, 0.6324], ["Si", 0.5866, 0.2396, 0.1888], ["O", 0.8111, 0.9636, 0.0791], ["Si", 0.1777, 0.3899, 0.0328], ["Si", 0.4832, 0.1016, 0.9998], ["Zr", 0.3569, 0.2866, 0.5796], ["O", 0.473, 0.4864, 0.2972], ["O", 0.9168, 0.9148, 0.8289], ["O", 0.1263, 0.1283, 0.351], ["O", 0.9998, 0.2086, 0.8001], ["Si", 0.7889, 0.4552, 0.3571], ["O", 0.7651, 0.5745, 0.2869], ["O", 0.0084, 0.858, 0.0292], ["Si", 0.1231, 0.9293, 0.1082], ["Si", 0.5714, 0.8181, 0.3997], ["N", 0.8136, 0.503, 0.0393], ["N", 0.6819, 0.8042, 0.3089], ["O", 0.1112, 0.0546, 0.0464], ["Si", 0.9514, 0.3245, 0.7298], ["Si", 0.236, 0.6132, 0.4802], ["O", 0.9448, 0.1673, 0.226], ["Si", 0.0003, 0.3006, 0.2359], ["Si", 0.534, 0.3916, 0.3798], ["N", 0.8631, 0.7319, 0.1733], ["Si", 0.8575, 0.1686, 0.556], ["O", 0.0432, 0.3728, 0.6383], ["O", 0.1413, 0.5346, 0.761], ["O", 0.845, 0.0492, 0.638], ["O", 0.016, 0.6896, 0.8687], ["O", 0.3754, 0.6183, 0.471], ["O", 0.1322, 0.9379, 0.4751], ["N", 0.7071, 0.1468, 0.1945], ["O", 0.5295, 0.9542, 0.437], ["O", 0.879, 0.7128, 0.4238], ["Si", 0.7823, 0.6459, 0.0702], ["Si", 0.0484, 0.5471, 0.8636], ["N", 0.8475, 0.3566, 0.2532], ["O", 0.5861, 0.9502, 0.1416], ["O", 0.9993, 0.1737, 0.5395], ["O", 0.0952, 0.344, 0.1423], ["O", 0.532, 0.2644, 0.3127], ["Si", 0.8172, 0.1831, 0.2908], ["O", 0.4176, 0.5657, 0.6949], ["Si", 0.1764, 0.9966, 0.3594], ["Si", 0.688, 0.0318, 0.099], ["O", 0.9956, 0.8628, 0.6364], ["Si", 0.7975, 0.7166, 0.3053], ["N", 0.2101, 0.2722, 0.9438], ["Si", 0.3759, 0.5693, 0.9938], ["O", 0.2135, 0.7105, 0.5853], ["O", 0.4663, 0.3797, 0.4977], ["N", 0.8254, 0.2907, 0.6554], ["O", 0.2001, 0.6286, 0.3483], ["Si", 0.0906, 0.224, 0.4493], ["O", 0.8587, 0.2972, 0.0301], ["O", 0.6488, 0.6521, 0.0975], ["Si", 0.8705, 0.8345, 0.0694], ["O", 0.4474, 0.1882, 0.8866], ["O", 0.2271, 0.8429, 0.0759], ["O", 0.4798, 0.1882, 0.112], ["N", 0.5843, 0.7506, 0.5335], ["Zr", 0.5493, 0.7806, 0.1523], ["O", 0.119, 0.9301, 0.2463], ["N", 0.5969, 0.691, 0.7556], ["Si", 0.6862, 0.7268, 0.6377], ["O", 0.0481, 0.3313, 0.3649], ["O", 0.006, 0.6042, 0.592], ["Si", 0.0276, 0.8334, 0.8741], ["O", 0.6161, 0.2165, 0.707], ["O", 0.6434, 0.3598, 0.1348], ["O", 0.8119, 0.747, 0.9711], ["Zr", 0.4278, 0.7182, 0.611], ["O", 0.3893, 0.0008, 0.982], ["O", 0.3162, 0.0086, 0.3725], ["Si", 0.5295, 0.5479, 0.7762], ["O", 0.2598, 0.119, 0.7877]]}, "run_times": ["r²SCAN and HSE06 on the channel's crystal in our DFT code (4 atoms): 11 s on 16 vCPUs (Intel Xeon).", "melt, quench and vibrations of the glass with PET-MAD, 6 runs (113 atoms): 1,919 to 2,531 s each on 4 vCPUs (AMD EPYC).", "r²SCAN relaxation of the glass in our DFT code, 6 runs (113 atoms): 293 to 877 s each on 16 vCPUs (Intel Xeon).", "levels of the glass in our DFT code, once with HSE06 and twice with dielectric-dependent PBE0, 6 runs (113 atoms): 265 to 465 s each on 16 vCPUs (Intel Xeon).", "melt and quench of the insulator on the channel with PET-MAD, 10 runs (303 atoms): 1,390 to 2,240 s each on 16 vCPUs (AMD EPYC).", "r²SCAN relaxation of the stack in our DFT code, 10 runs (393 atoms): 470 to 1,534 s each on 16 vCPUs (Intel Xeon)."]}